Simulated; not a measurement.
{"formula": "SrMnCoAs2", "space_group": "I-4m2", "property": "Bader charges", "method": {"name": "r²SCAN, with Bader's analysis of the density", "program": "our DFT code", "known_error": "In our tests on over 100 crystals, our DFT code's and VASP's mean charges of an element differed by 0.01 e in the median, and by about 0.3 e at most, in perchlorates, where our DFT code's match a calculation with all the electrons."}, "notes": ["A Bader charge is not an oxidation state: in a salt it's usually smaller, and in an alloy it also counts how the atoms share the space.", "Our own script averages the atoms' charges, and gives any maximum of the density on a bond between two like atoms of a non-metal or metalloid to those atoms.", "Electrons between the atoms, as in an electride, count as an atom's unless the density has a maximum there.", "The remaining notes are on the crystal's structure and ground state.", "r²SCAN puts the magnetic metals Cr, Fe and Co too low in energy beside many of their compounds, so one that has been made can seem unstable, most of all where that element is among its competing phases.", "r²SCAN can give a metal moments that are too large, or that the real one lacks, and can choose the wrong order."], "caution": "The crystal's structure or ground state is in some doubt; see the notes after the results.", "values": {"mean_charges_e": {"Sr": 1.46, "Mn": 0.78, "Co": 0.25, "As": -1.24}, "mean_basin_volumes_Å3": {"Sr": 19.6, "Mn": 12.8, "Co": 14.1, "As": 27.8}}, "structure": {"cell": {"a": 3.995, "c": 12.791}, "sites": [["Sr", "2a", 0, 0, 0], ["Mn", "2c", 0, 0.5, 0.25], ["Co", "2d", 0, 0.5, 0.75], ["As", "4e", 0, 0, 0.3625]], "relaxed_in": "r²SCAN", "starting_structure": "a calculated one from the Open Quantum Materials Database"}, "ground_state": {"method": "r²SCAN", "program": "our DFT code", "energy_above_hull_meV_per_atom": 47, "magnetic_order": "antiferromagnetic"}, "notes_on_the_results": {"notes": ["The remaining notes are on the crystal's structure and ground state.", "In its magnetic order, a distortion strains the crystal by up to 1.3% and shifts atoms by up to 0.08 Å, which is averaged out in the structure that is given.", "The ground state's bands, in r²SCAN, touch or overlap only slightly, and that functional can close a real gap."]}, "run_times": {"this_property": ["Our DFT code, r²SCAN single point with Bader charges (20 atoms, 288 k-points, spin-polarised): 2.6 min on 16 vCPUs (AMD EPYC)."]}}